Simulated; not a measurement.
{"formula": "NpHfN2Te", "space_group": "P2_1/m", "property": "relaxed structure and formation energy", "method": {"name": "r²SCAN", "program": "dft", "known_error": "On compounds of Pa to Cm in our tests, with or without rVV10, it missed over 50 measured formation enthalpies by 0.07 to 0.08 eV per atom and 147 volumes by 2.2% on average."}, "notes": ["A learned potential took the relaxation's first steps, and DFT finished it. No distortion of lower symmetry was looked for, except any that an order of spins or orbitals brings, so the crystal may be unstable against one.", "The values with spin–orbit coupling rest on a further run, with no atom moved and the spins started along c. All the others leave it out. With Pa to Cm we haven't tested the coupling's effect on the formation energy against measurement, and it can differ much between functionals and between programs.", "The hull is built from a list of measured and predicted phases of these elements, in the same method. Most of those were relaxed by a learned potential and then loosely by DFT, which in a few left the potential's cell as it was.", "In our tests the cohesive energies of 22 transition metals missed by 0.4 eV per atom on average, and a compound carries its elements' errors in proportion.", "In our tests the cohesive energies of Th to Cm missed by up to 1 eV per atom.", "A label such as N1 counts that element's sites, in the structure's order.", "Our list of phases has no other structure of this formula, so none was compared.", "A partly filled 5f shell has several states in r²SCAN, and a calculation can end in one that is up to 0.1 eV per atom above the lowest, with another gap and another ranking of the magnetic orders.", "The moments on neptunium are the spins alone, without the orbital moment, which opposes the spin and is usually as large or larger. The real moments on neptunium, and their order, may be quite different, or they may vanish.", "Neptunium has no stable isotope, so this crystal is radioactive.", "r²SCAN can choose the wrong magnetic order, or give one to a crystal that really has none."], "caution": "Some of these results are doubtful; see the notes after them.", "values": {"formation_energy_eV_per_atom": -1.646, "energy_above_hull_meV_per_atom": 30, "cohesive_energy_eV_per_atom": 6.16, "band_gap_eV": 0.65, "gap_is_direct": false, "least_direct_gap_eV": 0.72, "density_g_per_cm3": 9.71, "volume_Å3_per_atom": 19.53, "magnetic_order": "antiferromagnetic", "kind_of_order_is_decided_in_this_method": true, "net_moment_μB_per_formula_unit": 0.0, "formation_energy_with_spin_orbit_eV_per_atom": -1.643, "band_gap_with_spin_orbit_eV": 0.58, "dimensions_of_bonding": 3, "is_polar": false, "nearest_neighbours_Å": {"Hf–N": 2.08, "Np–N": 2.23, "Hf–Te": 2.99}, "neighbours": {"Np": "4 N (2 at 2.23, 1 at 2.27 and 1 at 2.29 Å) and 3 Te (1 at 3.26 and 2 at 3.33 Å) [1 more Te at 4.11 Å]", "Hf": "4 N (1 at 2.08, 1 at 2.13 and 2 at 2.16 Å), 3 Te (1 at 2.99 and 2 at 3.46 Å), 2 Hf at 3.26 Å and 2 Np at 3.42 Å", "N1": "1 Hf at 2.13 Å and 3 Np (2 at 2.23 and 1 at 2.27 Å)", "N2": "3 Hf (1 at 2.08 and 2 at 2.16 Å) and 1 Np at 2.29 Å", "Te": "3 Hf (1 at 2.99 and 2 at 3.46 Å) and 3 Np (1 at 3.26 and 2 at 3.33 Å)"}, "shortest_distances_of_other_pairs_Å": {"Np–Np": 3.53}, "lowest_mixture_of_other_formulas": [{"formula": "Hf3N4", "space_group": "Pnma", "share_of_atoms": 0.467, "formation_energy_eV_per_atom": -1.873, "structure_is_from": "the Materials Project"}, {"formula": "Np2N2Te", "space_group": "I4/mmm", "share_of_atoms": 0.333, "formation_energy_eV_per_atom": -1.656, "structure_is_by_analogy": true}, {"formula": "Np2Te3", "space_group": "Pnma", "share_of_atoms": 0.111, "formation_energy_eV_per_atom": -1.458, "structure_is_by_analogy": true}, {"formula": "NpTe3", "space_group": "Cmcm", "share_of_atoms": 0.089, "formation_energy_eV_per_atom": -0.987, "structure_is_from": "the Materials Project"}], "energy_above_that_mixture_meV_per_atom": 30}, "structure": {"cell": {"a": 6.811, "b": 4.025, "c": 7.537, "beta": 109.03}, "sites": [["Np", "2e", 0.1746, 0.25, 0.4296], ["Hf", "2e", 0.1354, 0.25, 0.9149], ["N", "2e", 0.9762, 0.25, 0.62], ["N", "2e", 0.9854, 0.25, 0.1158], ["Te", "2e", 0.5364, 0.25, 0.2339]], "relaxed_in": "r²SCAN", "before_relaxation": {"source": "a calculated one from the Alexandria database", "space_group": "P2_1/m", "cell": {"a": 6.738, "b": 3.97, "c": 7.525, "beta": 108.21}, "sites": [["Np", "2e", 0.1764, 0.25, 0.4278], ["Hf", "2e", 0.1382, 0.25, 0.9109], ["N", "2e", 0.9775, 0.25, 0.6177], ["N", "2e", 0.9933, 0.25, 0.1213], ["Te", "2e", 0.5422, 0.25, 0.2342]]}}, "notes_on_the_results": {"notes": ["Through its 4 N and 3 Te, Np shares a face with 1 Hf, edges with 6 Np and 3 Hf, and corners with 6 Hf. Through its 4 N and 3 Te, Hf shares a face with 1 Np, edges with 3 Np and 6 Hf, and corners with 6 Np.", "The formation energy is relative to α-Np, hcp Hf, N₂ molecules and trigonal Te.", "In its magnetic order, a distortion strains the crystal by up to 0.4%, which is averaged out in the structure that is given.", "Its gap is called direct or indirect in the zone of the magnetic cell, which is twice as large as the crystal's primitive cell and folds its bands. r²SCAN puts the filled 5f levels of neptunium too high and the empty ones too low, so the real gap may be much wider than r²SCAN's.", "Spin–orbit coupling changes the gap by at most a third, and on average narrows the direct gaps by under a third of the least one, so the bands are taken not to be inverted by it. Its band edges weren't searched for again with spin–orbit coupling, so its gap with that may be too wide."]}, "run_times": {"relaxation_and_ground_state": ["The learned potential PET-OMat, first guess at the structure, which DFT may not use (10 atoms): 10 s on 4 vCPUs (AMD EPYC).", "r²SCAN single point, 2 runs (10 atoms): 35 s (50 k-points, spin-polarised) and 55 s (168 k-points, light settings) on 4 vCPUs.", "r²SCAN single point, 17 runs (spin-polarised): from 22 s (10 atoms, 210 k-points, light settings) to 2.6 min (20 atoms, 105 k-points, light settings) on 16 vCPUs, summing to 22 min.", "r²SCAN relaxation, 2 runs (spin-polarised): 3.8 min (10 atoms, 210 k-points, 12 steps) and 7.2 min (20 atoms, 48 k-points, 10 steps) on 16 vCPUs.", "r²SCAN single point with band energies, 3 runs (20 atoms, spin-polarised): from 63 s (36 k-points, bands at 15 k-points) to 2.7 min (120 k-points, bands at 24 k-points) on 16 vCPUs, summing to 5.7 min.", "r²SCAN+SOC single point with band energies (20 atoms, 36 k-points, bands at 15 k-points): 14 min on 16 vCPUs (Intel Xeon).", "Together these used 14 vCPU-hours."]}}